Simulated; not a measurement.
{"material": "amorphous Si₇₈N₁₀C₇H₅ at 2.348 g/cm³", "family": "covalent amorphous films", "design": {"base": "Si", "second": "H", "second_percent": 5, "third": "C", "third_percent": 7, "fourth": "N", "fourth_percent": 10, "packing": 97}, "nominal_atomic_percent": {"C": 7.0, "H": 5.0, "N": 10.0, "Si": 78.0}, "method": "One cell of this glass, which learned potentials quenched from the melt and DFT then relaxed. One cell's values scatter about the glass's. Springs hindered gas molecules from forming while it was hot, and where there is Si they also hinder any O from bonding to C or H. The density is an input. So fast a quench leaves far more dangling bonds than a real film has, and the composition may really crystallise or unmix. VASP then calculated the cells in r²SCAN+rVV10 at one k-point, without spin. A cell counts as relaxed if no force is over 0.15 eV/Å. A learned potential proposes how the ions follow a strain or a field, and directions in which it slides are pinned. That can leave one cell's modulus a fifth too high. The moduli are Voigt's averages, an upper bound. Neighbours are counted within 0.4 Å of the sum of their covalent radii but not across four-membered rings, and their means are over the atoms other than hydrogen. The mean bond length averages each kind of bond's median, and leaves out bonds to hydrogen. The formation energy is from the elements' crystals and molecules, whose runs had their own cutoff and k-meshes, with no correction. The electrons' responses are plain r²SCAN's. The spectrum is of independent electrons on a finer mesh, with the empty bands raised by HSE06's shift. The index is at 633 nm, from ε∞ in a finite field, with that spectrum's dispersion. A defect's absorption can pull a cell's index below √ε∞.", "check_against_measurements": {"summary": "Against measurements on deposited films, at their measured densities, this method's mean error, and its root-mean-square error in a change, were: Young's modulus 15% high and 31% (9 cases, and 4 with no value); index 31% high and 76% (10 cases, and 7 with no value); dielectric constant κ 4% low and 23% (13 cases, and 1 with no value). Over amorphous materials of all sorts, they were 1% high and 2% for 50 bond lengths, and 1% high and 13% for 53 coordination numbers. The index did no better than predicting no change. No formation energy or thermal conductivity was compared.", "properties": {"Young's modulus": {"bar": "missed, with an error in a change of 31%, against a bar of 22% and 143% for predicting no change", "least_change_taken_as_resolved": "37%"}, "dielectric constant κ": {"bar": "missed, with an error in a change of 23%, against a bar of 15% and 40% for predicting no change", "least_change_taken_as_resolved": "27%"}, "mean bond length": {"bar": "missed, with an error in a change of 2.7% among films, against a bar of 2% and 22% for predicting no change", "least_change_taken_as_resolved": "4%"}, "mean coordination number": {"bar": "missed, with an error in a change of 13% (15% among films), against a bar of 10% and 69% for predicting no change", "least_change_taken_as_resolved": "17%"}}, "failed": {"refractive index": "an error in a change of 76%, against a bar of 3.5% and 18% for predicting no change"}}, "atoms_in_the_cell": {"C": 7, "H": 6, "N": 10, "Si": 81}, "density_g_per_cm3": 2.348, "youngs_modulus_gpa": 126.827, "mean_coordination": 3.837, "mean_bond_length_angstrom": 2.216, "formation_energy_ev_per_atom": 0.067, "pressure_gpa": -1.866, "bulk_modulus_gpa": 83.061, "shear_modulus_gpa": 50.914, "hse06_gap_between_levels_at_gamma_ev": 0.275, "failures": ["It gave no response to a field. Its gap in r²SCAN is under 0.25 eV, which is too narrow for a finite field."], "structure_from_the_learned_potential": {"cubic_cell_side_angstrom": 12.1, "positions_angstrom": {"C": [[7.209, 4.482, 8.325], [8.521, 6.457, 4.734], [6.441, 6.019, 2.099], [6.667, 6.236, 0.79], [6.708, 4.836, 6.862], [4.656, 8.319, 7.367], [9.58, 3.929, 6.431]], "H": [[5.571, 8.377, 6.773], [5.906, 6.905, 4.566], [6.348, 5.872, 6.867], [7.489, 8.633, 6.077], [3.866, 7.926, 6.727], [8.523, 6.989, 7.431]], "N": [[10.784, 7.303, 11.225], [7.318, 8.633, 3.171], [10.02, 5.419, 9.081], [9.832, 4.72, 11.819], [9.765, 7.503, 2.278], [8.06, 6.718, 10.476], [9.521, 10.381, 2.621], [7.58, 3.864, 4.143], [8.303, 8.846, 0.471], [9.859, 4.727, 2.752]], "Si": [[4.817, 10.508, 1.476], [7.328, 7.607, 11.82], [9.194, 3.093, 11.581], [9.275, 1.763, 1.469], [7.053, 6.974, 3.634], [9.525, 2.228, 5.411], [11.671, 5.532, 8.528], [1.398, 4.871, 9.938], [2.921, 4.659, 6.44], [3.308, 1.732, 0.087], [0.65, 8.573, 1.407], [9.051, 3.272, 3.327], [8.672, 7.724, 6.145], [6.181, 3.055, 9.193], [8.111, 4.793, 5.538], [3.942, 0.523, 2.005], [10.763, 9.905, 8.585], [0.92, 7.453, 8.362], [11.816, 8.418, 10.218], [6.998, 1.444, 1.204], [1.596, 2.932, 8.722], [3.98, 4.051, 0.412], [2.54, 11.854, 5.471], [12.004, 6.265, 4.854], [0.504, 9.862, 3.33], [2.815, 6.015, 8.493], [9.936, 11.505, 1.275], [11.397, 4.564, 6.414], [8.5, 10.435, 11.829], [10.736, 4.88, 1.222], [1.286, 9.887, 11.506], [1.405, 3.192, 3.59], [1.077, 3.015, 6.384], [3.464, 6.566, 3.12], [2.514, 10.89, 9.437], [6.743, 5.888, 9.561], [2.473, 7.189, 1.133], [5.882, 3.451, 4.007], [3.923, 0.626, 10.22], [6.378, 11.726, 4.792], [10.491, 9.179, 6.273], [9.67, 6.052, 10.654], [4.003, 8.621, 4.045], [6.279, 10.063, 9.388], [3.901, 2.462, 8.864], [0.378, 11.659, 8.578], [10.469, 10.448, 4.172], [5.327, 8.46, 10.788], [5.849, 5.076, 11.59], [5.53, 1.786, 7.169], [3.544, 9.021, 0.106], [9.125, 4.089, 8.292], [4.643, 11.828, 6.392], [8.223, 0.524, 8.794], [7.733, 0.9, 6.419], [6.872, 3.015, 11.51], [8.722, 8.871, 2.166], [9.951, 6.291, 3.537], [4.432, 10.09, 7.988], [10.978, 7.199, 0.945], [8.667, 10.451, 9.48], [2.103, 9.574, 4.978], [0.46, 0.063, 2.876], [0.881, 1.74, 11.989], [9.816, 2.162, 9.523], [5.793, 1.3, 3.183], [0.504, 8.182, 6.145], [5.983, 9.744, 3.446], [6.534, 11.549, 0.179], [0.662, 0.623, 6.471], [4.854, 7.168, 8.877], [0.038, 1.555, 9.769], [5.167, 3.838, 6.169], [2.385, 1.068, 3.557], [4.963, 4.895, 2.454], [0.128, 11.757, 0.601], [11.123, 0.532, 4.782], [0.559, 3.58, 1.357], [1.936, 5.1, 0.135], [1.996, 5.315, 4.368], [6.207, 0.142, 10.114]]}}, "structure_relaxed_by_dft": {"cubic_cell_side_angstrom": 12.1, "positions_angstrom": {"C": [[7.213, 4.49, 8.344], [8.52, 6.443, 4.744], [6.42, 6.0, 2.119], [6.633, 6.258, 0.803], [6.705, 4.85, 6.862], [4.642, 8.308, 7.303], [9.6, 3.92, 6.434]], "H": [[5.543, 8.293, 6.678], [5.911, 6.895, 4.613], [6.374, 5.901, 6.856], [7.488, 8.588, 6.15], [3.807, 7.922, 6.707], [8.549, 6.911, 7.447]], "N": [[10.766, 7.317, 11.246], [7.317, 8.625, 3.191], [10.015, 5.434, 9.084], [9.807, 4.733, 11.811], [9.749, 7.49, 2.285], [8.034, 6.735, 10.484], [9.527, 10.384, 2.629], [7.592, 3.833, 4.146], [8.289, 8.86, 0.484], [9.853, 4.734, 2.741]], "Si": [[4.818, 10.517, 1.477], [7.294, 7.624, 11.845], [9.189, 3.093, 11.58], [9.293, 1.754, 1.464], [7.047, 6.951, 3.644], [9.567, 2.231, 5.403], [11.674, 5.553, 8.552], [1.414, 4.889, 9.939], [2.932, 4.642, 6.399], [3.276, 1.709, 0.018], [0.635, 8.564, 1.44], [9.075, 3.267, 3.324], [8.676, 7.68, 6.174], [6.172, 3.036, 9.165], [8.109, 4.777, 5.542], [3.959, 0.54, 1.97], [10.776, 9.875, 8.591], [0.943, 7.48, 8.375], [11.816, 8.422, 10.237], [7.008, 1.482, 1.189], [1.509, 2.909, 8.764], [3.96, 4.037, 0.393], [2.581, 11.93, 5.455], [12.01, 6.283, 4.872], [0.502, 9.826, 3.363], [2.822, 5.99, 8.451], [9.971, 11.508, 1.27], [11.415, 4.576, 6.434], [8.493, 10.454, 11.849], [10.728, 4.876, 1.206], [1.28, 9.873, 11.546], [1.287, 3.188, 3.575], [1.105, 3.022, 6.453], [3.449, 6.517, 3.103], [2.557, 10.848, 9.325], [6.725, 5.899, 9.557], [2.472, 7.197, 1.134], [5.884, 3.429, 4.008], [3.883, 0.611, 10.112], [6.387, 11.743, 4.783], [10.467, 9.178, 6.287], [9.646, 6.073, 10.654], [4.001, 8.593, 4.028], [6.313, 10.027, 9.351], [3.794, 2.706, 9.147], [0.392, 11.636, 8.545], [10.48, 10.442, 4.192], [5.3, 8.478, 10.767], [5.824, 5.098, 11.59], [5.738, 1.799, 7.161], [3.523, 9.043, 0.098], [9.127, 4.088, 8.297], [4.672, 11.907, 6.424], [8.202, 0.484, 8.817], [7.819, 0.877, 6.384], [6.869, 3.046, 11.502], [8.72, 8.873, 2.181], [9.952, 6.288, 3.558], [4.487, 10.098, 7.91], [10.969, 7.196, 0.963], [8.688, 10.426, 9.496], [2.142, 9.622, 4.989], [0.534, 0.029, 2.911], [0.84, 1.722, 12.004], [9.788, 2.15, 9.52], [5.803, 1.298, 3.163], [0.504, 8.212, 6.161], [5.997, 9.75, 3.454], [6.532, 11.587, 0.159], [0.664, 0.644, 6.46], [4.837, 7.178, 8.851], [12.093, 1.499, 9.797], [5.172, 3.834, 6.172], [2.423, 1.139, 3.522], [4.952, 4.851, 2.454], [0.171, 11.719, 0.636], [11.161, 0.544, 4.74], [0.552, 3.599, 1.316], [1.934, 5.116, 0.117], [1.975, 5.296, 4.342], [6.15, 0.1, 10.086]]}}, "run_times": ["melt and quenches on learned NEPs in LAMMPS, and an anneal on PET-MAD-S 1.6, 6 runs (101 to 108 atoms): 2,296 to 3,888 s each on 4 vCPUs (AMD EPYC, Intel Xeon).", "r²SCAN+rVV10 relaxation in VASP, 6 runs (101 to 108 atoms): 366 to 932 s each on 16 vCPUs (AMD EPYC, Intel Xeon).", "r²SCAN response to a field in VASP, with no result, 2 runs: 47 to 77 s each on 16 vCPUs (AMD EPYC, Intel Xeon).", "r²SCAN+rVV10 elastic constants in VASP, 6 runs (101 to 108 atoms): 689 to 1,655 s each on 16 vCPUs (AMD EPYC, Intel Xeon).", "HSE06 levels in VASP, 4 runs (104 to 108 atoms): 97 to 140 s each on 16 vCPUs (AMD EPYC).", "r²SCAN optical spectrum in VASP, 4 runs (104 to 108 atoms): 480 to 832 s each on 16 vCPUs (AMD EPYC, Intel Xeon).", "r²SCAN response to a field in VASP, 2 runs (105 to 108 atoms): 2,545 to 2,547 s each on 16 vCPUs (AMD EPYC).", "r²SCAN+rVV10 force constants in VASP, 2 runs (105 to 108 atoms): 626 to 728 s each on 16 vCPUs (AMD EPYC)."]}